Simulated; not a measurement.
{"material": "amorphous Ta₇₆Hf₂₄ oxide", "family": "optical oxide films and glasses", "design": {"base": "Ta", "second": "Hf", "second_percent": 24, "third": null, "third_percent": 0, "fourth": null, "fourth_percent": 0}, "nominal_atomic_percent": {"Hf": 7.1, "O": 70.41, "Ta": 22.49}, "method": "One cell of this glass, which learned potentials quenched from the melt and DFT then relaxed. One cell's values scatter about the glass's. Springs kept the hot anions from pairing. So fast a quench leaves more disorder than a real glass has, and the composition may really crystallise or unmix. VASP then calculated the cells in r²SCAN+rVV10 at one k-point, without spin. A cell counts as relaxed if no force is over 0.15 eV/Å. A learned potential proposes how the ions follow a strain or a field, and directions in which it slides are pinned. That can leave one cell's modulus a fifth too high. The moduli are Voigt's averages, an upper bound. Neighbours are counted within 1.32 times the cation's usual distance to its three nearest anions, and their means are over the cations. The mean bond length averages each kind of bond's median. The formation energy is from the elements' crystals and molecules, whose runs had their own cutoff and k-meshes, with no correction. The electrons' responses are plain r²SCAN's. The spectrum is of independent electrons on a finer mesh, with the empty bands raised by HSE06's shift. Tauc's line is fitted where α is 30,000 to 200,000 per cm, and no gap is given where it ends well below the cells' lowest transitions. The index is at 633 nm, from ε∞ in a finite field, with that spectrum's dispersion.", "check_against_measurements": {"summary": "Against measurements on dense films and bulk glasses of oxides and oxynitrides, this method's mean error, and its root-mean-square error in a change, were: density 1% low and 5% (45 cases); Young's modulus 18% low and 21% (29 cases); index 1% high and 3% (34 cases); dielectric constant κ 3% low and 37% (76 cases); Tauc gap 13% low and 23% (31 cases, and 1 with no value). Over amorphous materials of all sorts, they were 1% high and 2% for 50 bond lengths, and 1% high and 13% for 53 coordination numbers. No formation energy or thermal conductivity was compared.", "properties": {"density": {"bar": "met", "least_change_taken_as_resolved": "12%"}, "Young's modulus": {"bar": "missed, with an error in a change of 21% (23% among films), against a bar of 11% and 64% for predicting no change", "least_change_taken_as_resolved": "26%"}, "refractive index": {"bar": "missed, with an error in a change of 4.1% among films, against a bar of 3.5% and 19% for predicting no change", "least_change_taken_as_resolved": "7%"}, "dielectric constant κ": {"bar": "missed, with an error in a change of 37% (45% among films), against a bar of 15% and 90% for predicting no change", "least_change_taken_as_resolved": "57%"}, "Tauc gap": {"bar": "missed, with an error in a change of 23%, against a bar of 9% and 39% for predicting no change", "least_change_taken_as_resolved": "26%"}, "mean bond length": {"bar": "missed, with an error in a change of 2.7% among films, against a bar of 2% and 22% for predicting no change", "least_change_taken_as_resolved": "4%"}, "mean coordination number": {"bar": "missed, with an error in a change of 13% (15% among films), against a bar of 10% and 69% for predicting no change", "least_change_taken_as_resolved": "17%"}}}, "atoms_in_the_cell": {"Hf": 7, "O": 69, "Ta": 22}, "density_g_per_cm3": 7.969, "youngs_modulus_gpa": 95.72, "mean_coordination": 5.828, "mean_bond_length_angstrom": 2.004, "formation_energy_ev_per_atom": -3.176, "bulk_modulus_gpa": 85.827, "shear_modulus_gpa": 36.42, "failures": [], "structure_from_the_learned_potential": {"cubic_cell_side_angstrom": 11.046, "positions_angstrom": {"Hf": [[6.33, 2.42, 0.55], [9.8, 4.341, 7.062], [10.823, 7.546, 1.218], [1.34, 5.459, 3.434], [9.462, 10.096, 5.075], [10.193, 8.972, 8.655], [2.022, 6.268, 8.332]], "O": [[2.707, 10.484, 10.912], [1.264, 7.31, 2.669], [5.504, 2.882, 9.803], [8.832, 10.916, 3.305], [4.798, 9.184, 10.217], [7.924, 5.958, 2.574], [0.805, 4.449, 8.164], [9.874, 2.593, 8.199], [3.406, 8.238, 1.231], [5.067, 2.863, 6.594], [4.881, 5.911, 0.953], [1.213, 3.319, 2.873], [4.368, 0.252, 8.663], [8.607, 7.909, 9.345], [1.809, 3.484, 10.636], [5.872, 4.149, 3.773], [8.907, 5.195, 8.607], [10.592, 0.754, 5.256], [9.868, 0.063, 0.714], [5.272, 8.183, 5.903], [0.503, 1.47, 10.249], [7.551, 10.532, 5.717], [9.558, 5.987, 5.92], [6.108, 9.345, 1.89], [3.288, 7.944, 4.216], [1.16, 0.939, 1.54], [1.058, 1.297, 7.519], [2.737, 10.145, 7.09], [8.078, 3.773, 6.243], [2.818, 8.067, 8.897], [2.654, 5.222, 1.771], [4.843, 3.285, 1.604], [7.557, 4.556, 0.051], [7.428, 8.299, 4.251], [10.19, 3.348, 0.851], [9.799, 2.478, 3.484], [5.74, 5.521, 5.928], [3.381, 5.201, 4.13], [8.859, 8.563, 1.853], [6.987, 7.438, 0.392], [7.738, 3.219, 2.078], [0.209, 3.727, 5.535], [10.633, 8.94, 10.661], [10.233, 8.426, 4.325], [9.29, 10.757, 8.597], [8.883, 8.455, 6.636], [3.175, 6.294, 6.76], [2.006, 1.418, 5.018], [1.029, 6.429, 5.169], [1.198, 6.779, 0.012], [5.104, 0.711, 0.503], [6.374, 6.695, 9.126], [1.493, 9.956, 4.454], [3.27, 5.704, 9.753], [3.504, 10.417, 2.564], [1.062, 10.134, 9.171], [10.568, 5.534, 2.416], [6.573, 9.239, 8.028], [8.021, 1.837, 10.456], [7.49, 10.03, 10.674], [5.43, 6.7, 3.333], [6.868, 1.463, 7.94], [7.21, 0.843, 1.76], [6.98, 1.995, 4.643], [11.001, 9.633, 6.586], [3.078, 2.649, 8.454], [9.452, 6.198, 0.258], [0.855, 9.414, 1.638], [0.252, 7.34, 7.818]], "Ta": [[1.37, 10.986, 6.153], [6.943, 7.603, 2.573], [0.449, 2.327, 4.423], [4.944, 1.984, 8.318], [8.339, 10.302, 1.289], [2.29, 9.015, 3.059], [4.528, 10.099, 1.011], [4.298, 6.668, 5.312], [3.082, 6.513, 0.387], [0.672, 10.617, 0.084], [0.859, 2.683, 0.953], [7.961, 6.047, 9.936], [3.021, 9.875, 9.027], [6.34, 3.752, 5.541], [4.597, 4.893, 2.516], [8.951, 4.751, 1.522], [7.027, 8.859, 6.233], [10.676, 7.423, 5.867], [8.523, 1.394, 8.776], [8.103, 1.715, 3.258], [1.266, 2.674, 8.822], [6.581, 8.535, 9.827]]}}, "structure_relaxed_by_dft": {"cubic_cell_side_angstrom": 10.969, "positions_angstrom": {"Hf": [[6.304, 2.478, 0.503], [9.742, 4.278, 6.966], [10.718, 7.485, 1.27], [1.387, 5.415, 3.42], [9.427, 9.989, 4.972], [10.114, 8.878, 8.601], [1.996, 6.168, 8.266]], "O": [[2.678, 10.471, 10.844], [1.24, 7.265, 2.702], [5.456, 2.923, 9.679], [8.789, 10.865, 3.254], [4.78, 9.17, 10.155], [7.89, 5.94, 2.604], [0.765, 4.44, 8.077], [9.896, 2.525, 8.105], [3.359, 8.265, 1.233], [4.96, 2.887, 6.519], [4.829, 5.986, 0.86], [1.271, 3.309, 2.845], [4.234, 0.252, 8.569], [8.506, 7.82, 9.264], [1.756, 3.465, 10.523], [5.817, 4.17, 3.731], [8.804, 5.094, 8.527], [10.58, 0.702, 5.206], [9.767, 0.106, 0.678], [5.241, 8.217, 5.812], [0.51, 1.427, 10.194], [7.613, 10.54, 5.738], [9.499, 5.897, 5.83], [6.101, 9.366, 1.862], [3.284, 7.894, 4.18], [1.102, 0.92, 1.603], [1.117, 1.158, 7.519], [2.659, 9.778, 7.086], [8.03, 3.664, 6.189], [2.785, 7.868, 9.26], [2.658, 5.288, 1.727], [4.815, 3.352, 1.525], [7.461, 4.495, 0.069], [7.425, 8.36, 4.21], [10.103, 3.296, 0.857], [9.743, 2.497, 3.518], [5.783, 5.538, 5.911], [3.387, 5.189, 4.112], [8.798, 8.526, 1.854], [6.953, 7.395, 0.434], [7.669, 3.238, 2.093], [0.279, 3.644, 5.508], [10.49, 8.858, 10.612], [10.187, 8.291, 4.261], [9.206, 10.656, 8.522], [8.803, 8.316, 6.595], [3.221, 6.354, 6.771], [2.068, 1.351, 5.033], [1.076, 6.338, 5.194], [1.139, 6.692, 0.067], [5.071, 0.782, 0.461], [6.256, 6.624, 9.112], [1.463, 9.844, 4.425], [3.187, 5.462, 9.657], [3.498, 10.429, 2.593], [1.032, 9.984, 9.142], [10.503, 5.484, 2.425], [6.485, 9.182, 7.964], [7.981, 1.855, 10.322], [7.447, 9.984, 10.554], [5.416, 6.704, 3.295], [6.777, 1.443, 7.841], [7.165, 0.894, 1.72], [6.863, 1.96, 4.602], [10.891, 9.513, 6.537], [3.012, 2.679, 8.35], [9.364, 6.133, 0.255], [0.812, 9.344, 1.651], [0.267, 7.282, 7.792]], "Ta": [[1.397, 10.824, 6.134], [6.935, 7.588, 2.515], [0.53, 2.255, 4.372], [4.858, 1.988, 8.229], [8.238, 10.263, 1.269], [2.307, 8.949, 3.008], [4.479, 10.109, 1.02], [4.322, 6.65, 5.283], [3.061, 6.55, 0.221], [0.621, 10.529, 0.107], [0.86, 2.657, 0.954], [7.874, 5.965, 9.859], [2.993, 9.736, 9.017], [6.279, 3.73, 5.482], [4.562, 4.957, 2.438], [8.905, 4.714, 1.545], [7.005, 8.852, 6.162], [10.627, 7.34, 5.828], [8.453, 1.376, 8.645], [8.046, 1.732, 3.254], [1.203, 2.646, 8.749], [6.541, 8.482, 9.734]]}}, "run_times": ["melt and quench on the learned potential PET-MAD-S 1.6 (with VASP's single points, to correct its pressure), 6 runs (98 atoms): 4,081 to 8,309 s each on 4 vCPUs (AMD EPYC, Intel Xeon).", "r²SCAN+rVV10 relaxation in VASP, 6 runs (98 atoms): 339 to 2,217 s each on 16 vCPUs (AMD EPYC, Intel Xeon).", "r²SCAN response to a field in VASP, 4 runs (98 atoms): 1,604 to 3,559 s each on 16 vCPUs (AMD EPYC).", "r²SCAN+rVV10 force constants in VASP, 4 runs (98 atoms): 535 to 992 s each on 16 vCPUs (AMD EPYC, Intel Xeon).", "r²SCAN+rVV10 elastic constants in VASP, 6 runs (98 atoms): 892 to 3,254 s each on 16 vCPUs (AMD EPYC, Intel Xeon).", "HSE06 levels in VASP, 4 runs (98 atoms): 195 to 356 s each on 16 vCPUs (AMD EPYC, Intel Xeon).", "r²SCAN optical spectrum in VASP, 4 runs (98 atoms): 756 to 895 s each on 16 vCPUs (AMD EPYC)."]}